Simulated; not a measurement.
{"subject": "A step of wet etching: the Si–H bond of Si(OSiH₃)₃–H, attacked in water by water, helped by ethylenediamine, with 3 further water molecules", "context": "The cluster is a free molecule that stands for one site of silicon's native oxide, with no lattice to hold it. The etchant is met in amine etchants and strippers. Clusters and etchants are crossed systematically, so this needn't be a workable etch, and one step's rate isn't a film's etch rate.", "cluster_smiles": "[SiH3]O[Si:1](O[SiH3])(O[SiH3])[H:2]", "etchant_smiles": "[OH2:3].NCCN", "numbered_atoms": "1 is the centre, 2 leaves it, and 3 or an atom like it attacks. Protons on N, O, S and halogens are free to move, so the names are of the starting forms.", "total_charge": 0, "method": {"search": "A learned potential (OrbMol-v2), with a correction for the solvent that we fitted to DFT, searched at random for the complexes, intermediates and saddles, with protons passing directly or by way of the other molecules. It kept only paths on which the named etchant breaks the named bond, though a water may bind the centre too, and which leave the cluster's other bonds whole. So an attack by another of the molecules, on another bond or on a capping group may be faster. Most of that search ran on a quicker network that we taught to copy the potential, which then refined the lowest. All structures are closed shells, so no path by way of radicals, or of the solid's own electrons and holes, was searched.", "structures_and_vibrations": "B3LYP-D4 in PySCF, in a C-PCM continuum of water with SMD's radii (but at least 2 Å for metals), then converged the lowest candidates, followed each saddle downhill to both its ends by relaxations in short steps, and gave the vibrations, by differences of its forces. Its basis is def2-SVP on H to F, and def2-TZVP on heavier atoms without the main groups' f functions, with diffuse functions on N, chalcogens and halogens. Every structure, vibration and energy here is from DFT or beyond. ", "energies": "Final energies are single points by PySCF, in the def2-TZVPD basis with density fitting, in SMD's continuum of water at 25 °C, with SMD18's radii for Br and I and at least 2 Å for each metal. Elements past Kr have def2's scalar-relativistic core potentials, and there is no other relativity, no spin–orbit coupling and no counterpoise correction. The second continuum is C-PCM, with 1.2 times the van der Waals radii (1.32 Å for H, and at least 2.4 Å for metals) and no surface tensions. The values in a vacuum are on the same structures. There most ions with two or more negative charges don't bind their last electrons, which only the basis holds in. CCSD(T) is a composite estimate of its basis limit in a vacuum, with ωB97M-V's solvation energy added: Hartree–Fock in quadruple zeta, MP2's correlation extrapolated from triple and quadruple zeta (both by PySCF), and Psi4's DLPNO-CCSD(T) less its local MP2 in triple zeta, with its normal cut-offs, but for a tight one on pairs and looser ones on triples. The bases are jun-cc-pV(n+d)Z for H, B to F and Al to Cl, cc-pwCVnZ for the d block, and aug-cc-pwCVnZ less its highest diffuse shell for the heavier p block, with core potentials from Cu on. The d block's outer cores and the heavier p block's d shells are correlated, and other cores are frozen. On 14 small reactions of ours, the local approximation was 0.014 eV (0.6% of their mean size) from canonical CCSD(T) on average, and at most 0.04 eV (3%), and bound every complex a little too weakly.", "charges_and_bond_orders": "Charges, Wiberg's bond orders (both in intrinsic atomic orbitals) and frontier levels are ωB97M-V's in SMD. Atoms are numbered by their lines in that point's own structure, and angles are in degrees.", "free_energies": "A free energy adds to each method's energy the zero-point and thermal terms of a rigid rotor and harmonic oscillator, with Grimme's free-rotor entropy for soft modes, at 1 mol/L. Each state is the lowest arrangement that was found for it, with no symmetry number or entropy of conformers, so values are for one bond. Changes of conformer and of hydrogen bonds, the moves of protons away from an intermediate's centre or within the reactants' and products' complexes, and a metal's uptake of water are all taken to be fast.", "barriers_and_rates": "The barrier is the largest rise in free energy along the path, from the separate reactants, their complex, or any intermediate that is reached before that rise's top. B3LYP-D4, with estimated thermal terms, judges which minima off the path are so reached. But where such a minimum seemed deep enough to raise the barrier, and its way in lay within about 30 kJ/mol of that top, ωB97M-V at 25 °C settles it for all methods. Every method's barrier is along the path that is lowest by ωB97M-V, which needn't be its own lowest. Rates are Eyring's, with no tunnelling or recrossing. The continuum is that of pure water at 25 °C at every temperature, which is a rough stand-in for a hot or concentrated bath, and its own entropy is counted in the energy. Bringing molecules together costs a gas's entropy here, so a barrier from the separate reactants probably grows too fast with temperature, by roughly 15 kJ/mol in 100 K, and these rates give no reliable activation energy."}, "known_errors": "These calculations missed their check against measurements, in every method. On 31 measured rates of molecules in water, ωB97M-V's barriers are 13 kJ/mol (17%) off on average, which is over a hundredfold in rate. It orders 49 of 53 clearly different pairs of molecules' rates rightly, but its differences are about as far off as the measured ones are large. Against 19 etch rates of Si, Ge and their compounds, each taken as one site's barrier, it's 27 kJ/mol (30%) off, and orders only 16 of 21 clear pairs rightly, so it doesn't predict selectivities. Its 22 activation energies are 30 kJ/mol (51%) too low on average. No molecule tested an oxidation, fluoride's attack on Si, or any bond of Si or Ge but Si–O, and nothing tested HfO₂, ZrO₂, a low-k film or any III–V compound but AlN. For Si–Si and Si–H bonds, ωB97M-V's barriers are 4 kJ/mol (5%) off on average against five etch rates of silicon, in baths with no oxidant. Water's own path also runs in such a bath, so a barrier above water's doesn't mean that this etchant slows the step. In our own tests, three new searches in place of the one, with an earlier and less thorough way of following them up, moved 102 barriers by 4 kJ/mol (6%) on average, 13 of them by over 10, and by at most 26. Converging and vibrating the structures again in a triple-zeta basis on every atom moved 21 smaller cases' barriers by 1.2 kJ/mol (1.4%) on average, and by at most 4. The forces leave out the grid's response. Adding it, on a finer grid, moved 34 structures' free energies by 0.3 kJ/mol on average (0.4% of a typical barrier), and by at most 3.", "separate_reactants": {"about": "The zero of every level is the cluster alone at 1 mol/L, and the etchant together with its waters at 1 mol/L, each in the continuum.", "cluster": {"centre": "Si3", "centre's_charge": 1.69, "centre's_neighbours": [{"atoms": "Si3–H11", "group": "H, which leaves", "length_ang": 1.463, "bond_order": 0.85, "charge": -0.19}, {"atoms": "Si3–O2", "group": "O(Si)", "length_ang": 1.627, "bond_order": 0.73, "charge": -1.02, "hydrogen_bonds_accepted": 0, "angle_from_the_leaving_atom": 109}, {"atoms": "Si3–O4", "group": "O(Si)", "length_ang": 1.628, "bond_order": 0.73, "charge": -1.02, "hydrogen_bonds_accepted": 0, "angle_from_the_leaving_atom": 109}, {"atoms": "Si3–O6", "group": "O(Si)", "length_ang": 1.628, "bond_order": 0.73, "charge": -1.02, "hydrogen_bonds_accepted": 0, "angle_from_the_leaving_atom": 109}], "highest_filled_eV": -10.949, "lowest_empty_eV": 0.882}, "etchant_with_its_waters": {"molecules": "C₂H₈N₂ + 4 H₂O", "highest_filled_eV": -9.673}}, "mechanism": "associative: the centre takes a new group, and the bond breaks afterwards", "lowest_path_found": [{"point": "the reactants' complex", "molecules": "Si₄H₁₀O₃ + C₂H₈N₂ + 4 H₂O", "free_energy_at_25_C_kJ_per_mol": {"ωB97M-V": 29.0, "PBE0-D3(BJ)": 27.8, "r²SCAN-D4": 25.6, "LC-ωPBE-D3(BJ)": 28.4, "ωB97M-V in C-PCM": 33.5}, "energy_without_thermal_terms_by_ωB97M-V_kJ_per_mol": -32.9, "centre": "Si3", "centre's_charge": 1.69, "centre's_neighbours": [{"atoms": "Si3–H8", "group": "H, which leaves", "length_ang": 1.469, "bond_order": 0.83, "charge": -0.2}, {"atoms": "Si3–O2", "group": "O(Si)", "length_ang": 1.627, "bond_order": 0.73, "charge": -1.01, "hydrogen_bonds_accepted": 1, "angle_from_the_leaving_atom": 111}, {"atoms": "Si3–O4", "group": "O(Si)", "length_ang": 1.615, "bond_order": 0.75, "charge": -1.01, "hydrogen_bonds_accepted": 0, "angle_from_the_leaving_atom": 111}, {"atoms": "Si3–O6", "group": "O(Si)", "length_ang": 1.636, "bond_order": 0.72, "charge": -1.01, "hydrogen_bonds_accepted": 1, "angle_from_the_leaving_atom": 110}]}, {"point": "saddle 1", "what": "Between the two ends of its descents, Si3–O9 forms and H26 moves from O9 to N10.", "unstable_mode_per_cm": "83i", "that_mode_mostly_changes": ["Si3–O9"], "free_energy_at_25_C_kJ_per_mol": {"ωB97M-V": 53.9, "PBE0-D3(BJ)": 58.8, "r²SCAN-D4": 53.6, "LC-ωPBE-D3(BJ)": 56.9, "ωB97M-V in C-PCM": 54.3}, "energy_without_thermal_terms_by_ωB97M-V_kJ_per_mol": -18.0, "centre": "Si3", "centre's_charge": 1.62, "centre's_neighbours": [{"atoms": "Si3–H8", "group": "H, which leaves", "length_ang": 1.457, "bond_order": 0.84, "charge": -0.2}, {"atoms": "Si3–O2", "group": "O(Si)", "length_ang": 1.642, "bond_order": 0.72, "charge": -1.0, "hydrogen_bonds_accepted": 0, "angle_from_the_leaving_atom": 120}, {"atoms": "Si3–O4", "group": "O(Si)", "length_ang": 1.71, "bond_order": 0.59, "charge": -1.01, "hydrogen_bonds_accepted": 1, "angle_from_the_leaving_atom": 98}, {"atoms": "Si3–O6", "group": "O(Si)", "length_ang": 1.657, "bond_order": 0.7, "charge": -1.0, "hydrogen_bonds_accepted": 1, "angle_from_the_leaving_atom": 119}, {"atoms": "Si3–O9", "group": "OH₂", "length_ang": 2.2, "bond_order": 0.26, "charge": -0.74, "hydrogen_bonds_accepted": 0, "angle_from_the_leaving_atom": 79}], "other_changing_bonds": [{"atoms": "O9–H26", "length_ang": 1.043, "bond_order": 0.63}, {"atoms": "N10–H26", "length_ang": 1.597, "bond_order": 0.22}]}, {"point": "intermediate 1", "what": "an adduct", "molecules": "Si₄H₁₁O₄⁻ + C₂H₉N₂⁺ + 3 H₂O", "free_energy_at_25_C_kJ_per_mol": {"ωB97M-V": 23.8, "PBE0-D3(BJ)": 22.6, "r²SCAN-D4": 16.1, "LC-ωPBE-D3(BJ)": 22.8, "ωB97M-V in C-PCM": 24.1}, "energy_without_thermal_terms_by_ωB97M-V_kJ_per_mol": -58.3, "centre": "Si3", "centre's_charge": 1.6, "centre's_neighbours": [{"atoms": "Si3–H8", "group": "H, which leaves", "length_ang": 1.494, "bond_order": 0.77, "charge": -0.25}, {"atoms": "Si3–O2", "group": "O(Si)", "length_ang": 1.832, "bond_order": 0.48, "charge": -1.01, "hydrogen_bonds_accepted": 1, "angle_from_the_leaving_atom": 89}, {"atoms": "Si3–O4", "group": "O(Si)", "length_ang": 1.792, "bond_order": 0.51, "charge": -1.01, "hydrogen_bonds_accepted": 1, "angle_from_the_leaving_atom": 90}, {"atoms": "Si3–O6", "group": "O(Si)", "length_ang": 1.679, "bond_order": 0.66, "charge": -1.02, "hydrogen_bonds_accepted": 0, "angle_from_the_leaving_atom": 121}, {"atoms": "Si3–O15", "group": "OH", "length_ang": 1.672, "bond_order": 0.71, "charge": -0.9, "hydrogen_bonds_accepted": 1, "angle_from_the_leaving_atom": 121}]}, {"point": "saddle 2", "what": "Between the two ends of its descents, Si3–H8 breaks, H29 moves from N10 to H8 and H40 moves from O16 to N13.", "unstable_mode_per_cm": "1088i", "that_mode_mostly_changes": ["H8–H29", "N10–H29"], "free_energy_at_25_C_kJ_per_mol": {"ωB97M-V": 62.2, "PBE0-D3(BJ)": 51.6, "r²SCAN-D4": 39.4, "LC-ωPBE-D3(BJ)": 59.8, "ωB97M-V in C-PCM": 59.4}, "energy_without_thermal_terms_by_ωB97M-V_kJ_per_mol": 5.8, "centre": "Si3", "centre's_charge": 1.82, "centre's_neighbours": [{"atoms": "Si3–H8", "group": "H₂, which leaves", "length_ang": 2.059, "bond_order": 0.21, "charge": -0.33}, {"atoms": "Si3–O2", "group": "O(Si)", "length_ang": 1.64, "bond_order": 0.69, "charge": -1.01, "hydrogen_bonds_accepted": 0, "angle_from_the_leaving_atom": 83}, {"atoms": "Si3–O4", "group": "O(Si)", "length_ang": 1.694, "bond_order": 0.61, "charge": -1.01, "hydrogen_bonds_accepted": 1, "angle_from_the_leaving_atom": 176}, {"atoms": "Si3–O6", "group": "O(Si)", "length_ang": 1.65, "bond_order": 0.69, "charge": -1.01, "hydrogen_bonds_accepted": 0, "angle_from_the_leaving_atom": 79}, {"atoms": "Si3–O16", "group": "OH", "length_ang": 1.631, "bond_order": 0.78, "charge": -0.91, "hydrogen_bonds_accepted": 1, "angle_from_the_leaving_atom": 84}], "other_changing_bonds": [{"atoms": "H8–H29", "length_ang": 1.033, "bond_order": 0.42}, {"atoms": "N10–H29", "length_ang": 1.289, "bond_order": 0.44}, {"atoms": "N13–H40", "length_ang": 1.616, "bond_order": 0.2}, {"atoms": "O16–H40", "length_ang": 1.032, "bond_order": 0.64}]}, {"point": "the products' complex", "molecules": "Si₄H₉O₄⁻ + C₂H₉N₂⁺ + H₂ + 3 H₂O", "free_energy_at_25_C_kJ_per_mol": {"ωB97M-V": -74.9, "PBE0-D3(BJ)": -71.3, "r²SCAN-D4": -84.2, "LC-ωPBE-D3(BJ)": -75.8, "ωB97M-V in C-PCM": -69.5}, "energy_without_thermal_terms_by_ωB97M-V_kJ_per_mol": -124.2, "centre": "Si3", "centre's_charge": 1.87, "centre's_neighbours": [{"atoms": "Si3–H8", "group": "H₂, which leaves", "length_ang": 3.759, "bond_order": 0, "charge": -0.01}, {"atoms": "Si3–O2", "group": "O(Si)", "length_ang": 1.64, "bond_order": 0.69, "charge": -1.01, "hydrogen_bonds_accepted": 0}, {"atoms": "Si3–O4", "group": "O(Si)", "length_ang": 1.649, "bond_order": 0.68, "charge": -1.02, "hydrogen_bonds_accepted": 0}, {"atoms": "Si3–O6", "group": "O(Si)", "length_ang": 1.643, "bond_order": 0.69, "charge": -1.01, "hydrogen_bonds_accepted": 0}, {"atoms": "Si3–O9", "group": "O", "length_ang": 1.585, "bond_order": 0.94, "charge": -1.05, "hydrogen_bonds_accepted": 3}]}], "barrier": {"at_25_C_kJ_per_mol": {"ωB97M-V": 62.2, "PBE0-D3(BJ)": 58.8, "r²SCAN-D4": 53.6, "LC-ωPBE-D3(BJ)": 59.8, "ωB97M-V in C-PCM": 59.4}, "range_over_the_methods_kJ_per_mol": 8.6, "that_range_as_percent_of_ωB97M-V's_barrier": 14, "by_ωB97M-V_it_runs": "from the separate reactants to saddle 2", "its_parts_by_ωB97M-V_kJ_per_mol": {"energy_in_a_vacuum": -9.8, "the_continuum": 15.6, "zero_point_energy": -4.3, "thermal_enthalpy": -2.1, "minus_T_times_entropy": 62.8}, "the_same_rise_by_the_structures'_B3LYP-D4_kJ_per_mol": 62.3}, "rates": [{"celsius": 25, "barrier_by_ωB97M-V_kJ_per_mol": 62.2, "log10_of_the_rate_per_second_with_1_mol_per_L_of_etchant": {"ωB97M-V": 1.9, "PBE0-D3(BJ)": 2.5, "r²SCAN-D4": 3.4, "LC-ωPBE-D3(BJ)": 2.3, "ωB97M-V in C-PCM": 2.4}, "log10_of_the_dilute_rate_constant_from_the_separate_reactants_by_ωB97M-V_L_per_mol_s": 1.9}, {"celsius": 80, "barrier_by_ωB97M-V_kJ_per_mol": 73.6, "log10_of_the_rate_per_second_with_1_mol_per_L_of_etchant": {"ωB97M-V": 2.0, "PBE0-D3(BJ)": 2.5, "r²SCAN-D4": 3.3, "LC-ωPBE-D3(BJ)": 2.3, "ωB97M-V in C-PCM": 2.4}}], "other_minima": [{"point": "intermediate 2", "what": "an adduct", "molecules": "Si₄C₂H₁₈N₂O₃ + 4 H₂O", "free_energy_at_25_C_kJ_per_mol": {"ωB97M-V": 34.3, "PBE0-D3(BJ)": 37.3, "r²SCAN-D4": 36.0, "LC-ωPBE-D3(BJ)": 31.9, "ωB97M-V in C-PCM": 42.8}, "energy_without_thermal_terms_by_ωB97M-V_kJ_per_mol": -44.3, "centre": "Si3", "centre's_charge": 1.59, "centre's_neighbours": [{"atoms": "Si3–H8", "group": "H, which leaves", "length_ang": 1.482, "bond_order": 0.81, "charge": -0.23}, {"atoms": "Si3–O2", "group": "O(Si)", "length_ang": 1.676, "bond_order": 0.67, "charge": -1.0, "hydrogen_bonds_accepted": 1, "angle_from_the_leaving_atom": 121}, {"atoms": "Si3–O4", "group": "O(Si)", "length_ang": 1.736, "bond_order": 0.57, "charge": -1.01, "hydrogen_bonds_accepted": 0, "angle_from_the_leaving_atom": 94}, {"atoms": "Si3–O6", "group": "O(Si)", "length_ang": 1.682, "bond_order": 0.66, "charge": -1.0, "hydrogen_bonds_accepted": 1, "angle_from_the_leaving_atom": 122}, {"atoms": "Si3–N13", "group": "NH₂(C)", "length_ang": 2.006, "bond_order": 0.41, "charge": -0.59, "hydrogen_bonds_accepted": 0, "angle_from_the_leaving_atom": 85}]}, {"point": "intermediate 3", "what": "an adduct", "molecules": "Si₄H₁₀O₄²⁻ + C₂H₁₀N₂²⁺ + 3 H₂O", "free_energy_at_25_C_kJ_per_mol": {"ωB97M-V": 47.4, "PBE0-D3(BJ)": 40.4, "r²SCAN-D4": 31.3, "LC-ωPBE-D3(BJ)": 41.3, "ωB97M-V in C-PCM": 54.7}, "energy_without_thermal_terms_by_ωB97M-V_kJ_per_mol": -33.4, "centre": "Si3", "centre's_charge": 1.58, "centre's_neighbours": [{"atoms": "Si3–H8", "group": "H, which leaves", "length_ang": 1.49, "bond_order": 0.78, "charge": -0.26}, {"atoms": "Si3–O2", "group": "O(Si)", "length_ang": 1.953, "bond_order": 0.38, "charge": -1.01, "hydrogen_bonds_accepted": 1, "angle_from_the_leaving_atom": 85}, {"atoms": "Si3–O4", "group": "O(Si)", "length_ang": 1.775, "bond_order": 0.54, "charge": -1.05, "hydrogen_bonds_accepted": 0, "angle_from_the_leaving_atom": 89}, {"atoms": "Si3–O6", "group": "O(Si)", "length_ang": 1.692, "bond_order": 0.64, "charge": -1.01, "hydrogen_bonds_accepted": 0, "angle_from_the_leaving_atom": 120}, {"atoms": "Si3–O15", "group": "O", "length_ang": 1.63, "bond_order": 0.81, "charge": -1.01, "hydrogen_bonds_accepted": 3, "angle_from_the_leaving_atom": 122}]}], "ways_into_side_wells": [{"from": "the reactants' complex", "to": "intermediate 2", "point": "saddle 3", "what": "Between the two ends of its descents, Si3–N13 forms.", "unstable_mode_per_cm": "83i", "that_mode_mostly_changes": ["Si3–N13"], "free_energy_at_25_C_kJ_per_mol": {"ωB97M-V": 51.5, "PBE0-D3(BJ)": 57.2, "r²SCAN-D4": 56.9, "LC-ωPBE-D3(BJ)": 54.3, "ωB97M-V in C-PCM": 51.0}, "energy_without_thermal_terms_by_ωB97M-V_kJ_per_mol": -10.2, "centre": "Si3", "centre's_charge": 1.62, "centre's_neighbours": [{"atoms": "Si3–H8", "group": "H, which leaves", "length_ang": 1.456, "bond_order": 0.84, "charge": -0.19}, {"atoms": "Si3–O2", "group": "O(Si)", "length_ang": 1.647, "bond_order": 0.7, "charge": -0.99, "hydrogen_bonds_accepted": 1, "angle_from_the_leaving_atom": 118}, {"atoms": "Si3–O4", "group": "O(Si)", "length_ang": 1.671, "bond_order": 0.67, "charge": -1.0, "hydrogen_bonds_accepted": 1, "angle_from_the_leaving_atom": 101}, {"atoms": "Si3–O6", "group": "O(Si)", "length_ang": 1.63, "bond_order": 0.73, "charge": -1.0, "hydrogen_bonds_accepted": 0, "angle_from_the_leaving_atom": 118}, {"atoms": "Si3–N13", "group": "NH₂(C)", "length_ang": 2.623, "bond_order": 0.14, "charge": -0.65, "hydrogen_bonds_accepted": 0, "angle_from_the_leaving_atom": 69}], "other_imaginary_modes_counted_as_real_per_cm": ["4i"]}, {"from": "intermediate 1", "to": "intermediate 3", "point": "saddle 4", "what": "Between the two ends of its descents, H27 moves from O9 to N10.", "unstable_mode_per_cm": "741i", "that_mode_mostly_changes": ["O9–H27", "N10–H27"], "free_energy_at_25_C_kJ_per_mol": {"ωB97M-V": 45.1, "PBE0-D3(BJ)": 39.3, "r²SCAN-D4": 28.1, "LC-ωPBE-D3(BJ)": 38.6, "ωB97M-V in C-PCM": 51.1}, "energy_without_thermal_terms_by_ωB97M-V_kJ_per_mol": -27.1, "note": "By ωB97M-V, with the thermal terms, it lies under a neighbouring minimum, and so is no barrier from that side.", "centre": "Si3", "centre's_charge": 1.58, "centre's_neighbours": [{"atoms": "Si3–H8", "group": "H, which leaves", "length_ang": 1.492, "bond_order": 0.78, "charge": -0.25}, {"atoms": "Si3–O2", "group": "O(Si)", "length_ang": 1.848, "bond_order": 0.46, "charge": -1.01, "hydrogen_bonds_accepted": 1, "angle_from_the_leaving_atom": 88}, {"atoms": "Si3–O4", "group": "O(Si)", "length_ang": 1.817, "bond_order": 0.49, "charge": -1.01, "hydrogen_bonds_accepted": 1, "angle_from_the_leaving_atom": 87}, {"atoms": "Si3–O6", "group": "O(Si)", "length_ang": 1.686, "bond_order": 0.65, "charge": -1.01, "hydrogen_bonds_accepted": 0, "angle_from_the_leaving_atom": 122}, {"atoms": "Si3–O9", "group": "O", "length_ang": 1.648, "bond_order": 0.76, "charge": -0.96, "hydrogen_bonds_accepted": 3, "angle_from_the_leaving_atom": 122}], "other_changing_bonds": [{"atoms": "O9–H27", "length_ang": 1.262, "bond_order": 0.37}, {"atoms": "N10–H27", "length_ang": 1.239, "bond_order": 0.48}]}], "net_reaction": {"about": "That bond's reaction with the neutral reagent, between separate molecules in the continuum with no explicit water, each at 1 mol/L but for water, which is pure. Against eight measured equilibria, ωB97M-V's net reactions are 28 kJ/mol (109%) too favourable for the four in which HF replaces a borate's OH, and 6 (47%) off on average for the rest.", "smiles": "O + [SiH3]O[SiH](O[SiH3])O[SiH3] >> O[Si](O[SiH3])(O[SiH3])O[SiH3] + [H][H]", "free_energy_at_25_C_kJ_per_mol": {"ωB97M-V": -85.3, "PBE0-D3(BJ)": -78.4, "r²SCAN-D4": -92.1, "LC-ωPBE-D3(BJ)": -81.6, "CCSD(T)": -84.3, "ωB97M-V in C-PCM": -93.2}, "energy_without_thermal_terms_by_ωB97M-V_kJ_per_mol": -74.0}, "other_saddles_or_held_points": {"about": "These are the structures' own B3LYP-D4 energies, with no thermal terms, above the reactants' complex. None is on the paths above.", "list": [{"between": ["the products' complex", "an intermediate with the bond broken and a new group on the centre"], "is_a_saddle": true, "energy_kJ_per_mol": 13.9, "changing_bonds_ang": ["H–H 1.06", "N–H 1.08", "O–H 1.20"]}, {"between": ["an intermediate with the bond broken and a new group on the centre", "an intermediate with the bond broken and a new group on the centre"], "is_a_saddle": true, "energy_kJ_per_mol": 19.2, "changing_bonds_ang": ["O–H 1.15", "N–H 1.36"]}, {"between": ["the products' complex", "a side reaction's product"], "is_a_saddle": true, "energy_kJ_per_mol": 23.8, "changing_bonds_ang": ["Si–H 1.95", "H–H 1.08", "N–H 1.24"]}, {"between": ["the reactants' complex", "an adduct"], "is_a_saddle": true, "energy_kJ_per_mol": 26.2, "changing_bonds_ang": ["Si–O 2.44"]}, {"between": ["intermediate 1", "an adduct"], "is_a_saddle": false, "energy_kJ_per_mol": 30.0, "changing_bonds_ang": ["Si–N 3.42"]}, {"between": ["intermediate 3", "a side reaction's product"], "is_a_saddle": true, "energy_kJ_per_mol": 33.8, "changing_bonds_ang": ["Si–H 1.99", "Si–H 2.18"]}, {"between": ["an adduct", "an adduct"], "is_a_saddle": true, "energy_kJ_per_mol": 35.5, "changing_bonds_ang": ["N–H 1.32", "O–H 1.19"]}, {"between": ["intermediate 2", "an adduct"], "is_a_saddle": true, "energy_kJ_per_mol": 39.7, "changing_bonds_ang": ["Si–O 2.60"]}, {"between": ["intermediate 1", "a side reaction's product"], "is_a_saddle": true, "energy_kJ_per_mol": 40.1, "changing_bonds_ang": ["Si–H 2.02", "Si–H 1.95"]}, {"between": ["intermediate 2", "an adduct"], "is_a_saddle": true, "energy_kJ_per_mol": 46.6, "changing_bonds_ang": ["Si–O 1.98", "N–H 1.24", "O–H 1.26", "O–H 1.44", "O–H 1.06"]}]}, "starts_in_the_search": 25345, "series": ["Si–H, with SiH₃ or OSiH₃ on the centre, in which what changes is the number of OSiH₃ groups on the centre", "Si(OSiH₃)₃–H with each etchant"], "structures_ang": {"the separate cluster": ["Si 1.276 -0.475 -2.249", "O 0.045 0.480 -1.705", "Si -1.075 0.769 -0.561", "O -0.399 1.595 0.669", "Si 0.950 1.862 1.581", "O -1.669 -0.642 -0.009", "Si -1.509 -1.902 1.044", "H 1.302 -1.741 -1.478", "H 2.558 0.246 -2.074", "H 1.051 -0.760 -3.684", "H -2.163 1.560 -1.137", "H 2.108 1.162 0.973", "H 0.714 1.347 2.949", "H 1.207 3.319 1.628", "H -1.102 -3.111 0.291", "H -2.815 -2.134 1.702", "H -0.480 -1.574 2.061"], "the reactants' complex": ["Si 1.208 1.443 3.608", "O 0.765 1.699 2.031", "Si -0.391 2.257 1.031", "O 0.256 2.373 -0.445", "Si 0.709 3.101 -1.848", "O -1.605 1.161 1.004", "Si -3.106 0.894 0.345", "H -0.897 3.557 1.492", "O 2.166 -1.722 1.695", "N -1.604 -3.080 -0.189", "C -1.677 -2.597 -1.578", "C -0.330 -2.075 -2.074", "N 0.144 -0.838 -1.444", "O -0.600 -1.518 1.828", "O 3.128 0.660 0.497", "O 2.664 -0.139 -2.072", "H 0.473 0.278 4.148", "H 0.887 2.652 4.404", "H 2.664 1.190 3.625", "H 0.079 4.441 -1.936", "H 0.261 2.260 -2.981", "H 2.182 3.236 -1.871", "H -3.017 0.981 -1.131", "H -4.053 1.914 0.854", "H -3.531 -0.459 0.758", "H 1.187 -1.607 1.718", "H 2.513 -0.909 1.269", "H -2.534 -3.357 0.131", "H -1.032 -3.928 -0.150", "H -2.421 -1.786 -1.624", "H -2.020 -3.389 -2.269", "H -0.401 -1.899 -3.160", "H 0.439 -2.853 -1.930", "H 0.200 -0.945 -0.431", "H -0.514 -0.077 -1.620", "H -0.985 -2.060 1.068", "H -0.910 -0.610 1.669", "H 2.366 1.194 0.776", "H 2.981 0.472 -0.464", "H 1.687 -0.386 -1.913", "H 2.668 0.472 -2.822"], "saddle 1": ["Si -1.127 1.914 3.126", "O -0.496 2.061 1.612", "Si -0.284 1.206 0.226", "O 0.736 2.322 -0.573", "Si 1.384 3.775 -0.145", "O -1.551 1.247 -0.842", "Si -1.989 2.337 -2.011", "H 0.611 0.057 0.203", "O -1.509 -0.321 1.230", "N -0.816 -2.806 0.669", "C 0.249 -3.353 1.526", "C 1.526 -2.528 1.454", "N 2.127 -2.561 0.111", "O 0.901 -1.712 -2.249", "O 1.753 0.934 -2.763", "O -1.825 -1.345 -2.208", "H -2.595 1.721 3.086", "H -0.833 3.191 3.822", "H -0.490 0.804 3.873", "H 2.254 3.643 1.050", "H 2.202 4.242 -1.290", "H 0.327 4.777 0.136", "H -1.078 2.257 -3.176", "H -1.980 3.715 -1.466", "H -3.362 1.977 -2.432", "H -1.234 -1.301 1.002", "H -2.453 -0.256 1.019", "H -1.655 -3.384 0.747", "H -0.540 -2.845 -0.313", "H 0.478 -4.404 1.268", "H -0.112 -3.347 2.567", "H 2.220 -2.905 2.228", "H 1.301 -1.479 1.703", "H 2.966 -1.978 0.096", "H 2.447 -3.510 -0.100", "H 1.297 -1.988 -1.371", "H 1.227 -0.799 -2.409", "H 1.426 1.488 -2.020", "H 1.254 1.243 -3.534", "H -1.907 -0.568 -1.629", "H -0.851 -1.517 -2.220"], "intermediate 1": ["Si 2.326 2.242 -0.565", "O 1.376 1.018 -0.052", "Si 0.077 1.039 1.240", "O -1.147 1.074 2.549", "Si -2.034 2.324 3.107", "O 0.809 -0.273 1.991", "Si 2.299 -0.952 1.942", "H 0.479 2.439 1.573", "O -2.396 -1.634 0.536", "N 1.274 -1.183 -1.739", "C 0.928 -0.878 -3.154", "C -0.511 -0.423 -3.317", "N -0.780 0.831 -2.602", "O -1.937 -1.414 3.292", "O -1.112 0.729 0.107", "O -0.403 -3.101 -0.553", "H 1.532 3.386 -1.092", "H 3.205 2.765 0.515", "H 3.187 1.731 -1.664", "H -2.774 3.022 2.020", "H -1.193 3.341 3.796", "H -3.023 1.800 4.084", "H 2.397 -1.867 3.107", "H 3.379 0.061 2.049", "H 2.522 -1.757 0.716", "H -1.997 -0.745 0.352", "H -2.337 -1.703 1.515", "H 2.222 -1.571 -1.678", "H 0.625 -1.896 -1.323", "H 1.096 -1.791 -3.742", "H 1.628 -0.106 -3.508", "H -1.192 -1.198 -2.930", "H -0.698 -0.339 -4.403", "H -1.731 1.143 -2.807", "H -0.862 0.759 -0.867", "H -2.736 -1.299 3.827", "H -1.629 -0.491 3.088", "H 1.264 -0.328 -1.126", "H -0.163 1.572 -2.944", "H -0.798 -3.713 -1.191", "H -1.171 -2.615 -0.147"], "saddle 2": ["Si 0.136 -1.808 2.521", "O 0.205 -1.459 0.922", "Si 1.098 -0.746 -0.255", "O 1.363 -2.108 -1.227", "Si 2.712 -2.708 -1.956", "O 2.676 -0.415 0.093", "Si 3.426 0.737 1.013", "H 0.903 0.912 0.951", "O -0.992 -3.553 -1.547", "N -1.256 1.545 1.521", "C -1.563 2.916 1.072", "C -1.678 3.024 -0.441", "N -0.414 2.703 -1.123", "O -3.191 -0.458 0.534", "O -2.156 -1.035 -1.931", "O 0.277 0.165 -1.332", "H -1.037 -2.683 2.745", "H 1.371 -2.510 2.949", "H -0.013 -0.571 3.326", "H 3.678 -3.234 -0.961", "H 3.385 -1.675 -2.783", "H 2.270 -3.820 -2.833", "H 4.874 0.432 0.891", "H 3.192 2.109 0.507", "H 3.046 0.645 2.442", "H -0.894 -4.104 -2.338", "H -0.118 -3.113 -1.436", "H -1.943 0.861 1.160", "H -0.063 1.184 1.195", "H -2.508 3.259 1.522", "H -0.762 3.580 1.437", "H -2.453 2.330 -0.806", "H -2.021 4.047 -0.674", "H 0.338 3.301 -0.770", "H -0.499 2.919 -2.119", "H -4.080 -0.094 0.406", "H -2.872 -0.679 -0.379", "H -1.303 -0.555 -1.816", "H -1.886 -1.980 -1.873", "H 0.034 1.150 -1.148", "H -1.282 1.490 2.543"], "the products' complex": ["Si 1.032 -0.337 3.613", "O 1.130 -0.294 1.974", "Si 0.769 -1.135 0.613", "O 1.223 -2.695 0.896", "Si 0.672 -4.240 0.803", "O 1.804 -0.542 -0.516", "Si 2.244 -0.640 -2.094", "H 2.320 2.288 0.525", "O -0.751 -1.026 0.175", "N -1.550 1.233 -1.122", "C -0.633 2.397 -0.979", "C -0.903 3.227 0.265", "N -0.739 2.464 1.505", "O -1.463 -0.059 -3.666", "O -2.334 0.220 2.037", "O -1.408 -2.265 -2.077", "H 2.379 -0.593 4.180", "H 0.108 -1.409 4.057", "H 0.543 0.975 4.097", "H -0.618 -4.381 1.523", "H 1.685 -5.124 1.426", "H 0.478 -4.635 -0.614", "H 3.691 -0.337 -2.197", "H 1.983 -2.001 -2.624", "H 1.482 0.348 -2.898", "H -1.263 0.406 -0.520", "H -1.849 -0.391 1.432", "H -1.542 0.873 -2.102", "H -1.836 1.069 1.880", "H -0.752 3.030 -1.869", "H 0.393 2.002 -0.978", "H -1.935 3.614 0.227", "H -0.230 4.103 0.210", "H -0.861 3.084 2.308", "H 0.212 2.094 1.573", "H -0.588 0.086 -4.059", "H -1.388 -0.925 -3.186", "H -2.518 1.485 -0.894", "H 2.884 2.799 0.530", "H -1.150 -1.839 -1.204", "H -0.722 -2.926 -2.250"], "intermediate 2": ["Si 2.670 0.646 -2.228", "O 1.323 0.238 -1.349", "Si 0.234 1.241 -0.563", "O 1.209 2.660 -0.788", "Si 1.117 4.151 -1.440", "O 0.355 1.290 1.113", "Si 1.433 2.153 2.039", "H -0.940 1.799 -1.275", "O -1.777 0.419 2.788", "N -2.136 -3.094 -0.277", "C -2.530 -2.051 -1.235", "C -1.396 -1.071 -1.507", "N -0.920 -0.377 -0.290", "O 1.812 -2.423 -0.345", "O -1.634 -2.359 2.356", "O 1.082 -2.240 2.324", "H 2.342 1.612 -3.303", "H 3.144 -0.616 -2.843", "H 3.744 1.193 -1.368", "H 2.439 4.518 -2.007", "H 0.749 5.162 -0.413", "H 0.101 4.201 -2.525", "H 2.828 1.898 1.615", "H 1.249 1.658 3.424", "H 1.147 3.605 2.009", "H -2.557 0.930 2.523", "H -1.052 0.759 2.224", "H -2.900 -3.765 -0.167", "H -1.344 -3.628 -0.645", "H -3.391 -1.506 -0.815", "H -2.851 -2.467 -2.206", "H -1.742 -0.310 -2.223", "H -0.537 -1.587 -1.956", "H -1.737 -0.064 0.245", "H -0.442 -1.044 0.323", "H 1.560 -2.344 0.604", "H 1.606 -1.546 -0.721", "H -1.836 -2.584 1.398", "H -1.816 -1.398 2.455", "H 1.307 -1.369 2.683", "H 0.089 -2.287 2.367"], "intermediate 3": ["Si 2.066 2.588 -0.166", "O 1.447 1.119 0.152", "Si 0.189 0.695 1.584", "O -0.842 0.483 3.013", "Si -1.070 -0.826 3.949", "O 1.441 -0.196 2.294", "Si 2.982 -0.533 1.853", "H 0.117 2.170 1.778", "O -3.304 -0.379 0.910", "N 1.517 -0.792 -1.729", "C 0.863 -0.354 -2.991", "C -0.649 -0.272 -2.882", "N -1.115 0.733 -1.898", "O -0.115 -2.531 -0.168", "O -0.765 -0.096 0.526", "O -3.969 0.668 -1.512", "H 1.038 3.534 -0.691", "H 2.677 3.233 1.030", "H 3.125 2.460 -1.205", "H -0.060 -0.933 5.041", "H -1.030 -2.106 3.188", "H -2.407 -0.737 4.601", "H 3.543 -1.387 2.935", "H 3.842 0.673 1.749", "H 3.081 -1.308 0.591", "H -2.293 -0.259 0.838", "H -3.576 0.182 1.651", "H 2.496 -1.042 -1.900", "H 1.043 -1.617 -1.301", "H 1.114 -1.077 -3.778", "H 1.292 0.620 -3.268", "H -1.074 -1.241 -2.587", "H -1.048 -0.012 -3.872", "H -2.153 0.808 -1.927", "H -0.887 0.432 -0.857", "H -0.388 -1.623 0.182", "H 0.333 -2.966 0.572", "H 1.510 -0.024 -0.986", "H -0.725 1.662 -2.089", "H -4.431 -0.017 -2.018", "H -3.815 0.269 -0.615"], "saddle 3": ["Si -1.200 -2.292 -1.789", "O -1.383 -0.842 -1.005", "Si -0.501 0.533 -0.793", "O -1.691 1.706 -0.783", "Si -2.971 2.112 -1.745", "O 0.397 0.869 -2.110", "Si 0.968 2.040 -3.111", "H 0.103 0.752 0.513", "O -3.436 -0.869 1.009", "N 3.017 -0.569 2.262", "C 3.606 -0.789 0.929", "C 2.651 -0.338 -0.176", "N 1.449 -1.163 -0.339", "O -1.737 2.684 1.962", "O 0.496 -1.499 2.767", "O -1.745 0.109 3.013", "H -0.328 -2.131 -2.974", "H -2.553 -2.722 -2.209", "H -0.626 -3.300 -0.869", "H -4.177 1.355 -1.335", "H -2.661 1.805 -3.164", "H -3.218 3.564 -1.588", "H 0.094 3.237 -3.054", "H 0.988 1.502 -4.491", "H 2.343 2.415 -2.702", "H -2.811 -0.889 0.257", "H -3.696 -1.794 1.139", "H 2.960 0.436 2.449", "H 3.630 -0.953 2.983", "H 3.821 -1.864 0.818", "H 4.564 -0.249 0.811", "H 2.349 0.703 0.036", "H 3.188 -0.318 -1.136", "H 1.121 -1.508 0.564", "H 1.679 -1.990 -0.893", "H -1.726 2.488 1.007", "H -1.694 1.791 2.379", "H 1.440 -1.170 2.605", "H 0.569 -2.149 3.481", "H -2.360 -0.282 2.352", "H -0.917 -0.421 2.931"], "saddle 4": ["Si 1.847 1.810 -2.401", "O 1.023 0.510 -1.872", "Si -0.583 0.491 -0.958", "O -2.202 0.656 -0.151", "Si -3.502 -0.324 -0.263", "O -1.323 -0.246 -2.281", "Si -0.766 -0.791 -3.724", "H -0.466 1.973 -0.838", "O 0.012 -0.519 0.200", "N 2.173 -0.021 1.328", "C 1.776 0.740 2.536", "C 0.763 -0.014 3.386", "N -0.584 -0.075 2.755", "O -1.975 2.297 1.967", "O 0.315 -3.099 -0.330", "O 2.518 -1.791 -1.623", "H 1.007 2.735 -3.212", "H 2.978 1.351 -3.252", "H 2.419 2.608 -1.278", "H -4.395 -0.046 0.896", "H -3.144 -1.768 -0.218", "H -4.299 -0.092 -1.498", "H -0.172 0.285 -4.555", "H 0.215 -1.894 -3.585", "H -1.948 -1.325 -4.452", "H -0.513 -0.387 1.734", "H 1.165 -0.293 0.660", "H 2.822 0.526 0.757", "H 2.660 -0.886 1.583", "H 2.660 0.946 3.158", "H 1.363 1.705 2.207", "H 0.661 0.487 4.358", "H 1.098 -1.046 3.565", "H -1.049 0.857 2.718", "H -1.204 -0.712 3.266", "H -2.852 2.458 2.346", "H -2.140 1.754 1.148", "H 0.115 -2.137 -0.140", "H -0.339 -3.366 -0.992", "H 1.868 -2.398 -1.214", "H 1.998 -0.958 -1.730"]}, "run_times": ["search by a learned potential (OrbMol-v2) plus a model of solvation, 3 runs (41 atoms): 1,217 to 1,494 s each on 32 vCPUs (AMD EPYC, Intel Xeon).", "convergence of saddles, with the descents to their ends, by B3LYP-D4 in C-PCM water, in PySCF, 22 runs (41 atoms): 193 to 7,250 s each on 16 vCPUs (AMD EPYC, Intel Xeon).", "relaxation of the lowest candidates by B3LYP-D4 in C-PCM water, in PySCF, 8 runs (41 atoms): 865 to 1,687 s each on 16 vCPUs (AMD EPYC, Intel Xeon).", "vibrations by B3LYP-D4 in C-PCM water, in PySCF, 18 runs (41 atoms): 803 to 1,896 s each on 32 vCPUs (AMD EPYC, Intel Xeon).", "def2-TZVPD single points in PySCF, in four functionals in SMD water, and in ωB97M-V also in C-PCM and a vacuum, 14 runs (41 atoms): 1,249 to 1,995 s each on 8 vCPUs (AMD EPYC, Intel Xeon).", "search by a learned potential (OrbMol-v2) plus a model of solvation, 4 runs (17 to 24 atoms): 213 to 1,442 s each on 16 vCPUs (AMD EPYC).", "relaxation of the lowest candidates by B3LYP-D4 in C-PCM water, in PySCF, 4 runs (17 to 24 atoms): 175 to 395 s each on 8 vCPUs (AMD EPYC, Intel Xeon).", "vibrations by B3LYP-D4 in C-PCM water, in PySCF, 4 runs (17 to 24 atoms): 191 to 399 s each on 16 vCPUs (AMD EPYC).", "def2-TZVPD single points in PySCF, in four functionals in SMD water, and in ωB97M-V also in C-PCM and a vacuum, 6 runs (2 to 24 atoms): 5 to 461 s each on 4 vCPUs (AMD EPYC, Intel Xeon).", "search by a learned potential (OrbMol-v2) plus a model of solvation, 2 runs (2 to 3 atoms): 10 to 13 s each on 4 vCPUs (AMD EPYC).", "relaxation of the lowest candidates by B3LYP-D4 in C-PCM water, in PySCF, 2 runs (2 to 3 atoms): 12 to 17 s each on 4 vCPUs (AMD EPYC).", "vibrations by B3LYP-D4 in C-PCM water, in PySCF, 2 runs (2 to 3 atoms): 4 to 7 s each on 4 vCPUs (AMD EPYC)."]}